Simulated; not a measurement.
{"formula": "Ba2Zn3SnGe4", "space_group": "P-4m2", "property": "Mössbauer parameters", "of": {"nucleus": "119Sn"}, "method": {"name": "r²SCAN", "program": "dft", "known_error": "In our tests its isomer shifts missed 27 measured ones by 0.12 mm/s on average, and its splittings were typically a quarter off, and too large for tin(II)."}, "notes": ["The parameters are for atoms at rest. Velocities are for the γ ray of 23.87 keV. The splitting has the sign of eQVzz, for the excited level's tabulated quadrupole moment Q of −132 mb (Stone, IAEA, INDC(NDS)-0833, 2021).", "The isomer shift is against CaSnO₃ or SnO₂, from the density at the nucleus by a straight line that is fitted to the measured shifts of 27 sites. How well it ranks similar crystals hasn't been tested.", "Spin–orbit coupling is left out, which can move the gradients at and beside Sn. In our tests it moved some heavy elements' by next to nothing, and Bi's in Bi₂Se₃ by over half."], "values": {"sites": {"Sn": {"isomer_shift_mm_per_s": 2.37, "quadrupole_splitting_mm_per_s": 1.17, "Vzz_1e21_V_per_m2": -14.1, "asymmetry": 0, "Vzz_axis": "along c"}}}, "structure": {"cell": {"a": 4.697, "c": 10.533}, "sites": [["Ba", "2g", 0, 0.5, 0.2609], ["Zn", "1a", 0, 0, 0], ["Zn", "2g", 0, 0.5, 0.6173], ["Sn", "1b", 0.5, 0.5, 0], ["Ge", "1c", 0.5, 0.5, 0.5], ["Ge", "1d", 0, 0, 0.5], ["Ge", "2g", 0, 0.5, 0.863]], "relaxed_in": "r²SCAN", "starting_structure": "a calculated one from the Alexandria database"}, "ground_state": {"method": "r²SCAN", "program": "dft", "energy_above_hull_meV_per_atom": 61, "magnetic_order": "none"}, "notes_on_the_results": {"notes": ["By Löwdin's projections, Sn's valence shell holds 1.39 s and 2.49 p electrons, of which the p orbital along the axis of Vzz holds 0.89 electrons, and the two across it 0.80 each on average. These counts move charge from anions to cations, so they compare only between sites with like neighbours, and to about 0.03 electron. In our tests an imbalance of under 0.2 electron followed the gradient poorly. In a few test crystals an s electron was worth about +3.6 mm/s of shift, and a p electron −0.4."]}, "run_times": {"this_property": ["r²SCAN single point with electric field gradients (10 atoms, 1,690 k-points): 26 s on 16 vCPUs (AMD EPYC).", "r²SCAN single point with electric field gradients (10 atoms, 784 k-points): 48 s on 4 vCPUs (AMD EPYC).", "r²SCAN single point (10 atoms, 384 k-points): 38 s on 4 vCPUs (AMD EPYC).", "Together these used 13 vCPU-minutes."]}}